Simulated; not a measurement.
{"kind": "the pinning of a ferroelectric domain wall by a point defect", "material": "AlN", "phase": "wurtzite (P6₃mc), whose non-polar parent has flat hexagonal layers. That phase is assumed, and needn't be the stable one, nor switch in practice", "condition": "on its own relaxed lattice", "wall": "180° wall on (10-10), the zigzag inversion boundary IDB*", "defect": "Nd in place of Al, neutral", "site": "at (0.333, 0.667, 0) of the non-polar parent's cell", "method": "Plane-wave PAW DFT at 0 K, with no applied field and no zero-point energy, in our DFT code, whose builds are named with the runs below. The main method is r²SCAN+rVV10, on whose forces the structures were relaxed. The periodic cell has 216 sites and two walls, and is 24 Å long. Its vectors are held at the clean cell's, midway through a step. The defect repeats every 9.3 Å along the wall, one to 93 Å², and every energy is for that area. One wall was put at 4 places, 2.7 Å apart. At each, the defect began on its own site, wherever the switching had carried that, and its diffusion wasn't searched. Deep in a domain the defect lies 7.2 Å or more from either wall. Each time DFT relaxed it, the learned potential PET-MAD then relaxed 11 shaken copies, and DFT tried the lowest other forms that it found, and those from the wall's other places, if any. A wall's stated distance leaves out any slide or lean of under a fifth of a step. At its lowest place, the host's moves and any empty site count from a clean cell whose wall lies only about there, which can shift them by 0.1 Å or more. A climbing elastic band joins each place to the next. It began on the clean wall's path, and on another too where PET-MAD found a lower one from other orders of the moving rows. The wall was held flat, so that all the rows of atoms in one plane reverse together, and PET-MAD proposed the band's steps. A wall that moves row by row meets lower barriers. The values in r²SCAN, PBEsol, LDA and HSE06 are single points on the main method's structures, stretched to each one's own lattice, which tend to agree better than separate relaxations would. Our DFT code's energies are on a shifted 2×2×1 k-mesh, at a cutoff of 540 eV (510 in HSE06). Its search for lower electronic states was on for each of those points, which were closed shells, without spin. Nd's 4f shell is held in the core, as in a 3+ ion.", "numerical_checks": "For 55 cases in AlN, GaN and ZnO, a cell of 1.5 or 2 times the area, with longer columns, changed 54 bindings by 0.012 eV on average (7% of their mean size, and 0.15 eV at most, though some under 0.04 eV rose by half or more), and one by 0.22 eV, or 46% (GaN's N vacancy with a charge of +3, which took another form in the wider cell). But the barrier through the defect, less the clean wall's, fell in 46 of the 47 that have one, on average by about 100% of its mean size, and in nine enough to change its sign. For three defects in PbTiO₃, at 2.25 times the area, those two changes were 27% and 87%. For six at HfO₂'s Pbca wall, at twice the area, they were 7% and 104%, and for a charged vacancy the second changed sign. At another of HfO₂'s (010) walls three bindings fell by 8 to 38%, most for a charged vacancy that had held the wall partway through a step. So barriers, and such bindings, hold only for the cell that is named. Other walls of fluorites, and the niobates, hadn't been compared so. In 16 cases VASP's bindings on the same structures differed by 4% on average. Three times as many shaken copies changed none of 15 defects in AlN, HfO₂ and PbTiO₃ by over 1 meV, but shakes can miss a lower form altogether. Only fluorites can have had such starts, and the method says if they did. ", "series": ["The 180° wall on (10-10), the zigzag inversion boundary IDB*, in AlN, on its own relaxed lattice, with a defect at (0.333, 0.667, 0) of the non-polar parent's cell, in a supercell of 216 sites, changing the defect"], "lab_check": "No measured barrier or binding energy was found, nor any directly measured wall energy, so those are unchecked. The main method met five of six marks on walls' structure and gap, which were set beforehand. At GaN's (10-10) wall one domain's Ga layers lie 7.5 pm along c from the other's N layers, against a measured 8 ± 1 (7% less), and the wall expands by 4.7 pm, against 0 ± 4, which is the miss (1.7% of the planes' spacing; Labat et al., doi:10.1021/acsnano.5b03857). That plane is lower than (11-20), as is seen. The gap there is unchanged within 0.4%, where luminescence suggests a fall of 0.55% (arXiv:1607.04036). That met its mark only barely, so small changes of a gap shouldn't be trusted. In GaN with 31% Sc, the steps between facing columns are 2% larger for the metals, and 15% smaller for N, than those imaged in a film that its authors modelled at that share (arXiv:2312.08645).", "frame": "The wall lies in the xy plane, with the domain A above it and B below, and a step moves it upwards, so that B grows. From the non-polar parent, A's cations are shifted against its anions towards +x, and B's towards −x, and at a 90° wall both towards +z as well. A row is a line of atoms along x.", "meanings": "The binding energy is how far the lowest of the wall's places lies below the defect deep in the domain that it prefers. It's about zero or negative for a defect that repels the wall. The highest climb is the largest rise from any place to a later one as the wall passes, where steps beyond those calculated are taken to have the clean barrier.", "binding_energy_eV": {"r²SCAN+rVV10": 0.045, "r²SCAN": 0.046, "PBEsol": 0.034, "LDA": 0.036, "HSE06": 0.041}, "energy_deep_in_B_less_that_deep_in_A_eV": {"r²SCAN+rVV10": 0.0, "r²SCAN": 0.0, "PBEsol": 0.0, "LDA": 0.0, "HSE06": 0.0}, "clean_wall's_barrier_eV": {"r²SCAN+rVV10": 3.109, "r²SCAN": 3.11, "PBEsol": 2.868, "LDA": 2.976, "HSE06": 3.071}, "barrier_of_the_step_through_the_defect_upwards_and_downwards_eV": {"r²SCAN+rVV10": [3.469, 3.408], "r²SCAN": [3.471, 3.418], "PBEsol": [3.183, 3.105], "LDA": [3.297, 3.219], "HSE06": [3.437, 3.362]}, "highest_climb_to_pass_the_defect_upwards_and_downwards_eV": {"r²SCAN+rVV10": [3.575, 3.531], "r²SCAN": [3.584, 3.538], "PBEsol": [3.235, 3.202], "LDA": [3.357, 3.322], "HSE06": [3.511, 3.47]}, "agreement": "The methods agree on the sign of the defect's binding energy to the wall, and span 26% of the largest value. The methods agree on the sign of the barrier of the step through the defect, as the mean of its two directions, less the clean wall's, and span 17% of the largest value. The methods agree on the sign of the highest climb to pass the defect, in the harder direction, less the clean wall's barrier, and span 23% of the largest value.", "as_the_wall_passes": {"states": ["defect deep in A", "wall 3.6 Å below the defect", "top of band 1", "wall 0.9 Å below the defect", "top of band 2", "wall 1.8 Å above the defect", "top of band 3", "wall 4.5 Å above the defect", "defect deep in B"], "energies_eV": {"r²SCAN+rVV10": [0.0, -0.045, 3.137, 0.061, 3.531, 0.123, 3.136, 0.001, 0.0], "r²SCAN": [0.0, -0.046, 3.135, 0.067, 3.538, 0.12, 3.135, 0.002, 0.0], "PBEsol": [0.0, -0.034, 2.877, 0.019, 3.201, 0.096, 2.898, 0.001, 0.0], "LDA": [0.0, -0.036, 2.984, 0.025, 3.322, 0.103, 3.007, 0.001, 0.0], "HSE06": [0.0, -0.041, 3.081, 0.033, 3.47, 0.108, 3.098, 0.002, 0.0]}}, "in_r²SCAN+rVV10": {"clean_wall_energy_mJ_per_m2": 257, "single_domain": {"lattice_Å": {"a": 3.104, "c": 4.973}, "change_of_polarisation_as_the_wall_passes_by_Berry_phases_µC_per_cm2": 269.7}, "deep_in_A": {"Nd in place of Al": {"distances_to_the_nearest_counter_ions_Å": [2.22, 2.22, 2.23, 2.28, 2.99], "Bader_charge": 1.83}, "furthest_move_of_a_host_atom": "N, by 0.38 Å"}, "deep_in_B": {"Nd in place of Al": {"distances_to_the_nearest_counter_ions_Å": [2.22, 2.22, 2.23, 2.28, 2.99], "Bader_charge": 1.84}, "furthest_move_of_a_host_atom": "N, by 0.38 Å"}, "at_the_lowest_of_the_wall's_places": {"Nd in place of Al": {"distances_to_the_nearest_counter_ions_Å": [2.22, 2.22, 2.25, 2.28, 2.98], "Bader_charge": 1.84}, "furthest_move_of_a_host_atom": "N, by 0.42 Å"}}, "from_the_last_filled_level_to_the_first_empty_one_on_the_k-mesh_deep_in_A_deep_in_B_and_at_the_lowest_place_eV": {"r²SCAN+rVV10": [5.17, 5.17, 5.18], "HSE06": [5.97, 5.96, 5.97], "with_the_walls_and_no_defect": {"r²SCAN+rVV10": 5.5, "HSE06": 6.26}}, "structure_in_r²SCAN+rVV10": {"about": "The atoms within 3.9 Å of the defect at the lowest of the wall's places, in Å from it.", "atoms": ["Nd 0.000 0.000 0.000", "N -0.686 1.796 1.112", "N -0.686 -1.796 1.112", "N -0.719 0.000 -2.131", "N 2.278 0.000 0.042", "N -2.984 0.000 0.036", "Al -2.542 0.000 -1.850", "Al 0.017 3.149 0.078", "Al 0.017 -3.149 0.078", "Al -0.016 1.576 -2.729", "Al -0.016 -1.577 -2.729", "Al -2.535 1.607 0.986", "Al -2.535 -1.607 0.986", "Al 2.610 0.000 -1.801", "Al 2.612 1.577 0.964", "Al 2.612 -1.577 0.964", "Al 0.013 -1.605 2.808", "Al 0.013 1.605 2.808", "N -0.569 3.087 -1.741", "N -0.569 -3.088 -1.741", "N 1.921 1.540 -2.631", "N 1.921 -1.540 -2.631", "N 1.921 3.089 0.053", "N 1.921 -3.089 0.053", "N 1.923 -1.556 2.733", "N 1.923 1.556 2.733", "N -0.557 0.000 3.644"]}, "run_times": ["r²SCAN+rVV10 relaxation of the unit cell in our DFT code, with starts or steps proposed by the learned potential PET-MAD, and its Berry phases (4 atoms): 26 s on 8 vCPUs (AMD EPYC).", "r²SCAN+rVV10 relaxations and elastic bands of a clean wall in our DFT code, with starts or steps proposed by the learned potential PET-MAD (36 atoms): 259 s on 8 vCPUs (AMD EPYC).", "r²SCAN+rVV10 single points in our DFT code, with a search for lower electronic states, 2 runs (36 to 216 atoms): 39 to 346 s each on 8 vCPUs (AMD EPYC).", "r²SCAN+rVV10 relaxations and elastic bands of the clean wall in the defect's cell, in our DFT code, with starts or steps proposed by the learned potential PET-MAD (216 atoms): 1,138 s on 16 vCPUs (AMD EPYC).", "r²SCAN+rVV10 relaxations of the defect with the wall at one place, in our DFT code, with starts or steps proposed by the learned potential PET-MAD, 6 runs (216 atoms): 117 to 221 s each on 16 vCPUs (AMD EPYC, Intel Xeon, Intel Xeon 6975P-C).", "r²SCAN+rVV10 relaxations in our DFT code, where the defect's forms at the wall's places differed, from each other's (216 atoms): 295 s on 16 vCPUs (Intel Xeon).", "r²SCAN+rVV10 elastic bands of one step of the wall, in our DFT code, with starts or steps proposed by the learned potential PET-MAD, 3 runs (216 atoms): 1,286 to 2,953 s each on 16 vCPUs (AMD EPYC, Intel Xeon, Intel Xeon 6975P-C).", "r²SCAN relaxation of the unit cell in our DFT code, with starts or steps proposed by the learned potential PET-MAD, and its Berry phases (4 atoms): 22 s on 8 vCPUs (AMD EPYC).", "r²SCAN single points in our DFT code, with a search for lower electronic states (216 atoms): 166 s on 8 vCPUs (AMD EPYC).", "PBEsol relaxation of the unit cell in our DFT code, with starts or steps proposed by the learned potential PET-MAD, and its Berry phases (4 atoms): 20 s on 8 vCPUs (AMD EPYC).", "PBEsol single points in our DFT code, with a search for lower electronic states (216 atoms): 149 s on 8 vCPUs (AMD EPYC).", "LDA relaxation of the unit cell in our DFT code, with starts or steps proposed by the learned potential PET-MAD, and its Berry phases (4 atoms): 17 s on 8 vCPUs (AMD EPYC).", "LDA single points in our DFT code, with a search for lower electronic states (216 atoms): 111 s on 8 vCPUs (AMD EPYC).", "HSE06 relaxation of the unit cell in our DFT code, with starts or steps proposed by the learned potential PET-MAD (4 atoms): 19 s on 8 vCPUs (AMD EPYC).", "HSE06 single points in our DFT code, with a search for lower electronic states (216 atoms): 57 s on one H200.", "r²SCAN+rVV10 single points in our DFT code, with a search for lower electronic states (216 atoms): 666 s on 16 vCPUs (AMD EPYC).", "r²SCAN single points in our DFT code, with a search for lower electronic states (216 atoms): 1,506 s on 16 vCPUs (Intel Xeon).", "PBEsol single points in our DFT code, with a search for lower electronic states (216 atoms): 897 s on 16 vCPUs (AMD EPYC 9755).", "LDA single points in our DFT code, with a search for lower electronic states (216 atoms): 495 s on 16 vCPUs (Intel Xeon).", "HSE06 single points in our DFT code, with a search for lower electronic states (216 atoms): 4,129 s on 16 vCPUs (AMD EPYC)."]}